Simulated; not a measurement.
{"formula": "ZrSiO4", "space_group": "I4_1/amd", "property": "relaxed structure and ground state", "method": {"name": "PBE0", "program": "dft", "in_general": "The crystal is relaxed with density functional theory in a plane-wave PAW code, using PBE0, a hybrid functional with a quarter of exact exchange, with spin. DFT starts from a learned potential's guess (PET-MAD or PET-OMat) where that lies near the starting structure, and from the starting structure too where the guess goes far. A few collinear magnetic orders are tried wherever a moment survives, and the relaxation keeps the starting symmetry unless such an order lowers it. All this is at 0 K, for perfectly ordered crystals, without zero-point energy, spin–orbit coupling, a Hubbard U or long-range dispersion forces. Here r²SCAN relaxes each crystal first and searches its magnetic orders. PBE0 then relaxes it again on a coarser k-mesh, and its energy is corrected to the usual mesh by the change that r²SCAN shows between the two. In HSE06, where we tested it, that leaves an error of about 2 meV per atom in an insulator, and up to 20 in a metal. Where both functionals give a crystal no moments and a gap of over 0.15 eV, and r²SCAN shows that the coarser mesh displaces its structure, that is corrected in the same way."}, "structure": {"origin_choice": 2, "cell": {"a": 6.613, "c": 5.97}, "sites": [["Zr", "4a", 0, 0.75, 0.125], ["Si", "4b", 0, 0.25, 0.375], ["O", "16h", 0, 0.0662, 0.1952]], "relaxed_in": "PBE0", "starting_structure": "a measured one from the Crystallography Open Database", "before_relaxation": {"space_group": "I4_1/amd", "origin_choice": 2, "cell": {"a": 6.614, "c": 5.985}, "sites": [["Zr", "4a", 0, 0.75, 0.125], ["Si", "4b", 0, 0.25, 0.375], ["O", "16h", 0, 0.0658, 0.1954]]}}, "values": {"volume_Å3_per_atom": 10.88, "density_g_per_cm3": 4.66, "formation_energy_eV_per_atom": -3.299, "band_gap_eV": 7.27, "least_direct_gap_eV": 7.56, "magnetic_order": "none"}, "measured": ["Measured at an unlisted temperature: a = 6.604 Å and c = 5.978 Å (Kolesov et al., European Journal of Mineralogy, 2001; COD 9005518). The relaxed volume is 0.1% larger. In the measured cell, the relaxed fractional coordinates put every atom within 0.01 Å of its measured place.", "The calculation began from the structure of COD 9002555 (Finch et al., American Mineralogist 86, 681, 2001)."], "notes_on_the_results": {"notes": ["Relaxed ZrSiO₄: space group I4_1/amd, 12 atoms in the primitive cell, 10.88 Å³ per atom, 4.66 g/cm³", "Neighbours: Zr has 8 O (4 at 2.13 and 4 at 2.27 Å). Si has 4 O at 1.62 Å [SiO₄ tetrahedron, angles 97 to 116°]. O has 1 Si at 1.62 Å and 2 Zr at 2.13 and 2.27 Å. The shortest Zr–Si distance is 2.98 Å, Zr–Zr 3.63 Å and Si–Si 3.63 Å.", "Formation energy: −3.299 eV per atom, from hcp Zr (space group P6_3/mmc), Si (space group Fd-3m) and O₂ molecules.", "Magnetism: no moments.", "r²SCAN had relaxed the crystal to 10.95 Å³ per atom.", "Band gap (PBE0): 7.27 eV, indirect, from Γ to a point near k = (0.42, 0.42, 0.5). The least direct gap is 7.56 eV, at Γ. On this structure r²SCAN's gap is 5.28 eV, and its least direct gap is 5.50 eV. Here k is in the reciprocal axes of the conventional cell."]}, "run_times": {"this_calculation": ["r²SCAN single point, 4 runs (12 atoms): from 2 s (3×3×3 k-mesh) to 15 s (7×7×7 k-mesh) on 4 vCPUs, summing to 28 s.", "r²SCAN relaxation (12 atoms, 4×4×4 k-mesh, 4 steps): 7 s on 4 vCPUs (AMD EPYC).", "PBE0 relaxation (12 atoms, 3×3×3 k-mesh, 5 steps): 83 s on 16 vCPUs (Intel Xeon).", "r²SCAN single point with band energies, 3 runs (12 atoms, 4×4×4 k-mesh): from 4 s (bands at 24 k-points) to 7 s (bands at 10 k-points) on 4 vCPUs (Intel Xeon), summing to 16 s.", "PBE0 single point with band energies (12 atoms, 45 k-points, bands at 3 k-points): 61 s on 16 vCPUs (Intel Xeon).", "Together these used 42 vCPU-minutes."]}}